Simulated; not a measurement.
{"formula": "Zr4Pd2N", "space_group": "Fd-3m", "property": "relaxed structure and formation energy", "method": {"name": "r²SCAN", "program": "dft", "known_error": "On alloys and other crystals with few anions or none in our tests, it missed measured formation enthalpies by 0.05 eV per atom and volumes by 1.5% on average. Its competing phases and elements may have used one too. Put on one zero, their energies agreed within 0.13 meV per atom in nine of ten, but about one magnetic run in fifty ended in another state."}, "notes": ["A learned potential took the relaxation's first steps, and DFT finished it. No distortion of lower symmetry was looked for, except any that an order of spins or orbitals brings, so the crystal may be unstable against one.", "The hull is built from a list of measured and predicted phases of these elements, in the same method. Most of those were relaxed by a learned potential and then loosely by DFT, which in a few left the potential's cell as it was.", "In our tests the cohesive energies of 22 transition metals missed by 0.4 eV per atom on average, and a compound carries its elements' errors in proportion.", "The states at the Fermi level are averaged over about 0.1 eV.", "A label such as Zr1 counts that element's sites, in the structure's order.", "Our list of phases has no other structure of this formula, so none was compared."], "structure": {"origin_choice": 2, "cell": {"a": 12.487}, "sites": [["Zr", "16c", 0, 0, 0], ["Zr", "48f", 0.4441, 0.125, 0.125], ["Pd", "32e", 0.2152, 0.2152, 0.2152], ["N", "16d", 0.5, 0.5, 0.5]], "relaxed_in": "r²SCAN", "before_relaxation": {"source": "a calculated one from the Materials Project", "space_group": "Fd-3m", "origin_choice": 2, "cell": {"a": 12.564}, "sites": [["Zr", "16c", 0, 0, 0], ["Zr", "48f", 0.4444, 0.125, 0.125], ["Pd", "32e", 0.2141, 0.2141, 0.2141], ["N", "16d", 0.5, 0.5, 0.5]]}}, "values": {"formation_energy_eV_per_atom": -1.012, "energy_above_hull_meV_per_atom": 0, "cohesive_energy_eV_per_atom": 6.12, "band_gap_eV": 0.0, "states_at_fermi_level_per_eV_per_atom": 0.64, "unenhanced_sommerfeld_coefficient_mJ_per_K2_per_mol_of_atoms": 1.52, "density_g_per_cm3": 8.08, "volume_Å3_per_atom": 17.38, "magnetic_order": "none", "dimensions_of_bonding": 3, "is_polar": false, "nearest_neighbours_Å": {"Zr–N": 2.32, "Zr–Pd": 2.76}, "neighbours": {"Zr1": "6 Pd at 2.76 Å and 6 Zr at 3.28 Å [icosahedron]", "Zr2": "2 N at 2.32 Å (145° apart), 4 Pd (2 at 2.83 and 2 at 3.27 Å) and 10 Zr (4 at 3.19, 2 at 3.28 and 4 at 3.35 Å)", "Pd": "9 Zr (3 at 2.76, 3 at 2.83 and 3 at 3.27 Å) and 3 Pd at 3.19 Å", "N": "6 Zr at 2.32 Å [NZr₆ octahedron]"}, "lowest_mixture_of_other_formulas": [{"formula": "Zr3PdN", "space_group": "Cmcm", "share_of_atoms": 0.714, "formation_energy_eV_per_atom": -1.145, "structure_is_from": "Alexandria"}, {"formula": "ZrPd", "space_group": "Cmcm", "share_of_atoms": 0.286, "formation_energy_eV_per_atom": -0.68, "structure_is_from": "the Materials Project"}], "energy_above_that_mixture_meV_per_atom": 0}, "notes_on_the_results": {"notes": ["The formation energy is relative to ω-Zr (lower in r²SCAN than its usual form), fcc Pd (ferromagnetic in r²SCAN, unlike the real metal; the moments lower it by about 10 meV per atom) and N₂ molecules.", "The relaxed crystal is itself among the listed phases, one from the Materials Project, and the Materials Project or the COD lists a sample in its space group.", "No lower state came from starting with parallel or opposed spins. The first, coarse run had moments, which died in the relaxation."]}, "run_times": {"relaxation_and_ground_state": ["The learned potential PET-MAD, first guess at the structure, which DFT may not use (28 atoms): 15 s on 4 vCPUs (AMD EPYC).", "r²SCAN single point, 6 runs (28 atoms): from 17 s (4×4×4 k-mesh, light settings) to 55 s (4×4×4 k-mesh, spin-polarised, light settings) on 4 vCPUs (AMD EPYC), summing to 3.4 min.", "r²SCAN single point, 6 runs: from 14 s (28 atoms, 6×6×6 k-mesh) to 1.7 min (56 atoms, 32 k-points, spin-polarised, light settings) on 16 vCPUs (AMD EPYC), summing to 3.6 min.", "r²SCAN relaxation, 2 runs (28 atoms, 5×5×5 k-mesh, spin-polarised, 4 steps): 23 to 37 s each on 16 vCPUs (AMD EPYC).", "r²SCAN single point with band energies (28 atoms, 5×5×5 k-mesh, bands at 32 k-points): 17 s on 16 vCPUs (AMD EPYC).", "Together these used 93 vCPU-minutes."]}}